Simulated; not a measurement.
{"formula": "MgIn4", "space_group": "I4/m", "property": "relaxed structure and formation energy", "method": {"name": "r²SCAN", "program": "dft", "known_error": "On alloys and other crystals with few anions or none in our tests, it missed measured formation enthalpies by 0.05 eV per atom and volumes by 1.5% on average. Its competing phases and elements may have used any of our builds. Put on one zero, their energies agreed within 0.13 meV per atom in nine of ten, but about one magnetic run in fifty ended in another state."}, "notes": ["A learned potential took the relaxation's first steps, and DFT finished it. No distortion of lower symmetry was looked for, except any that an order of spins or orbitals brings, so the crystal may be unstable against one.", "The hull is built from a list of measured and predicted phases of these elements, in the same method. Most of those were relaxed by a learned potential and then loosely by DFT, which in a few left the potential's cell as it was.", "The states at the Fermi level are averaged over about 0.1 eV.", "The formation energy is relative to hcp Mg and tetragonal In."], "values": {"formation_energy_eV_per_atom": -0.046, "energy_above_hull_meV_per_atom": 27, "cohesive_energy_eV_per_atom": 2.31, "band_gap_eV": 0.0, "states_at_fermi_level_per_eV_per_atom": 0.41, "unenhanced_sommerfeld_coefficient_mJ_per_K2_per_mol_of_atoms": 0.98, "density_g_per_cm3": 6.48, "volume_Å3_per_atom": 24.8, "magnetic_order": "none", "dimensions_of_bonding": 3, "is_polar": false, "nearest_neighbours_Å": {"In–In": 3.2, "Mg–In": 3.25}, "neighbours": {"Mg": "12 In (8 at 3.25 and 4 at 3.30 Å) [cuboctahedron]", "In": "9 In at 3.20 to 3.37 Å and 3 Mg (2 at 3.25 and 1 at 3.30 Å) [cuboctahedron]"}, "lowest_mixture_of_other_formulas": [{"formula": "Mg2In5", "space_group": "P4/mbm", "share_of_atoms": 0.7, "formation_energy_eV_per_atom": -0.096, "structure_is_by_analogy": true}, {"formula": "In", "space_group": "Cmce", "share_of_atoms": 0.3, "formation_energy_eV_per_atom": -0.019, "lies_below_the_elements_reference": true, "structure_is_by_analogy": true}], "energy_above_that_mixture_meV_per_atom": 27}, "structure": {"cell": {"a": 7.42, "c": 4.503}, "sites": [["Mg", "2a", 0, 0, 0], ["In", "8h", 0.2016, 0.3958, 0]], "relaxed_in": "r²SCAN", "before_relaxation": {"source": "a calculated one from the Alexandria database", "space_group": "I4/m", "cell": {"a": 7.619, "c": 4.412}, "sites": [["Mg", "2a", 0, 0, 0], ["In", "8h", 0.2033, 0.4009, 0]]}}, "notes_on_the_results": {"notes": ["Another structure of this formula, one built by analogy with a form of Mg₄TlIn₁₅, in space group P4/mmm, lies 4 meV per atom below the crystal, which counts as a tie, and has nearly the same volume.", "The relaxed crystal is itself among the listed phases, one from Alexandria.", "No moments survive from a start with parallel spins."]}, "run_times": {"relaxation_and_ground_state": ["The learned potential PET-MAD, first guess at the structure, which DFT may not use (5 atoms): 12 s on 4 vCPUs (Intel Xeon).", "r²SCAN single point, 4 runs (5 atoms): from 6 s (256 k-points, light settings) to 8 s (256 k-points, spin-polarised, light settings) on 4 vCPUs (AMD EPYC), summing to 28 s.", "r²SCAN relaxation (5 atoms, 320 k-points, 5 steps): 10 s on 4 vCPUs (AMD EPYC).", "r²SCAN relaxation (5 atoms, 768 k-points, 7 steps): 11 s on 16 vCPUs (AMD EPYC).", "r²SCAN single point with band energies (5 atoms, 360 k-points, bands at 282 k-points): 19 s on 4 vCPUs (AMD EPYC).", "Together these used 7.5 vCPU-minutes."]}}